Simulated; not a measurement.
{"formula": "Sr2WO5", "space_group": "C2/c", "property": "phonon spectrum", "method": {"name": "harmonic phonons by finite displacements in r²SCAN", "program": "Our DFT code for the forces and phonopy 4.13 for the interpolation, with our own scripts for the force constants and sums", "known_error": "In our tests of r²SCAN, 11 of 136 crystals with a measured structure had an imaginary mode, and in 7 crystals whose lowest mode was at 20i to 73i cm⁻¹, VASP's lay within 9 cm⁻¹ of it."}, "notes": ["The force constants are from frozen waves at 6 distinct wavevectors, on a superlattice that is at least 11 Å across.", "The LO–TO splitting is from Born charges and ε∞ found by perturbation theory in our DFT code with r²SCAN.", "The zone's boundary is listed only where a wave doubles the cell.", "The dispersion's lines are in the reciprocal axes of the conventional cell, and run from Γ up to the wave that doubles the primitive cell. A point with * is interpolated, which is least sure for the lowest branches, and can make a real mode imaginary. At ζ = 0 the longitudinal modes have their shift for that direction.", "A negative frequency is an imaginary one.", "Wavevectors q are in the reciprocal axes of the conventional cell.", "The values leave out spin–orbit coupling.", "The remaining notes are on the crystal's structure and ground state.", "The gap in r²SCAN is typically 20 to 30% too narrow, by our tests."], "caution": "Some of these results are doubtful; see the notes after them.", "structure": {"cell": {"a": 11.365, "b": 5.675, "c": 7.717, "beta": 109.68}, "sites": [["Sr", "8f", 0.172, 0.474, 0.3356], ["W", "4a", 0, 0, 0], ["O", "4e", 0, 0.0697, 0.25], ["O", "8f", 0.1267, 0.2361, 0.5881], ["O", "8f", 0.129, 0.2256, 0.0394]], "relaxed_in": "r²SCAN", "starting_structure": "a calculated one from the Alexandria database"}, "values": {"has_imaginary_modes": true, "most_imaginary_frequency_cm-1": -182, "most_imaginary_at": "Γ", "highest_frequency_cm-1": 881, "optical_frequencies_at_gamma_cm-1": [-182, 84, 95, 105, 107, 125, 130, 145, 148, 154, 162, 165, 173, 183, 187, 191, 205, 220, 221, 233, 236, 259, 268, 296, 337, 344, 347, 347, 374, 374, 424, 428, 442, 465, 475, 526, 534, 587, 598, 602, 605, 620, 656, 797, 881], "frequencies_at_zone_boundary_cm-1": {"q = (1, 0, 0)": [-165, 46, 73, 76, 87, 87, 95, 98, 103, 117, 142, 142, 150, 151, 168, 172, 186, 189, 197, 200, 217, 225, 226, 250, 263, 271, 305, 330, 330, 340, 340, 384, 429, 433, 438, 443, 472, 501, 527, 555, 592, 592, 602, 628, 635, 758, 799, 881], "q = (1/2, 1/2, 0)": [-158, 59, 69, 72, 74, 95, 104, 110, 117, 118, 130, 133, 162, 165, 174, 180, 188, 190, 194, 204, 223, 244, 246, 254, 270, 285, 305, 331, 350, 361, 367, 378, 397, 430, 431, 442, 450, 472, 546, 566, 577, 600, 616, 623, 690, 702, 796, 878], "q = (1/2, 1/2, 1/2)": [55, 57, 76, 78, 96, 102, 110, 114, 123, 127, 143, 151, 160, 161, 161, 178, 192, 194, 222, 228, 241, 243, 251, 253, 268, 273, 323, 323, 338, 345, 370, 375, 417, 422, 430, 438, 449, 458, 562, 564, 600, 606, 637, 651, 664, 676, 844, 845], "q = (0, 0, 1/2)": [63, 63, 73, 73, 110, 110, 118, 118, 128, 128, 137, 137, 150, 150, 171, 171, 183, 183, 213, 213, 231, 231, 241, 241, 265, 265, 300, 300, 354, 354, 406, 406, 415, 415, 437, 437, 466, 466, 547, 547, 601, 601, 612, 612, 695, 695, 851, 851], "q = (1, 0, 1/2)": [69, 69, 71, 71, 102, 102, 113, 113, 115, 115, 122, 122, 156, 156, 168, 168, 193, 193, 212, 212, 222, 222, 244, 244, 271, 271, 312, 312, 329, 329, 382, 382, 408, 408, 453, 453, 480, 480, 555, 555, 591, 591, 629, 629, 699, 699, 846, 846]}, "dispersion_cm-1": {"(ζ, 0, 0)": {"ζ = 0": [-182, 0, 0, 0, 84, 95, 105, 108, 125, 130, 146, 148, 154, 165, 173, 183, 183, 191, 192, 205, 220, 221, 233, 236, 264, 268, 311, 344, 345, 347, 347, 374, 424, 428, 442, 461, 465, 475, 527, 534, 588, 598, 602, 605, 656, 760, 797, 881], "ζ = 1/2*": [-173, 28, 44, 59, 72, 88, 105, 109, 114, 130, 139, 144, 147, 160, 183, 183, 186, 189, 191, 194, 211, 224, 229, 247, 259, 269, 309, 337, 341, 341, 357, 384, 405, 429, 441, 458, 471, 488, 528, 549, 586, 590, 603, 616, 650, 758, 799, 881], "ζ = 1": [-165, 46, 73, 76, 87, 87, 95, 98, 103, 117, 142, 142, 150, 151, 168, 172, 186, 189, 197, 200, 217, 225, 226, 250, 263, 271, 305, 330, 330, 340, 340, 384, 429, 433, 438, 443, 472, 501, 527, 555, 592, 592, 602, 628, 635, 758, 799, 881]}, "(0, ζ, 0)": {"ζ = 0": [-182, 0, 0, 0, 84, 96, 105, 107, 125, 141, 145, 154, 162, 162, 165, 173, 183, 187, 192, 205, 221, 221, 233, 236, 259, 282, 296, 337, 344, 347, 352, 374, 397, 428, 442, 447, 465, 475, 526, 587, 598, 602, 605, 620, 656, 726, 797, 881], "ζ = 1/2*": [-158, 52, 74, 74, 89, 96, 106, 110, 111, 118, 125, 136, 160, 164, 165, 175, 190, 191, 201, 205, 222, 245, 246, 249, 285, 292, 303, 331, 347, 352, 362, 378, 399, 420, 443, 447, 452, 465, 547, 570, 574, 600, 616, 625, 694, 695, 796, 878], "ζ = 1": [-165, 46, 73, 76, 87, 87, 95, 98, 103, 117, 142, 142, 150, 151, 168, 172, 186, 189, 197, 200, 217, 225, 226, 250, 263, 271, 305, 330, 330, 340, 340, 384, 429, 433, 438, 443, 472, 501, 527, 555, 592, 592, 602, 628, 635, 758, 799, 881]}, "(0, 0, ζ)": {"ζ = 0": [0, 0, 0, 54, 84, 95, 105, 110, 125, 130, 146, 148, 154, 162, 165, 173, 183, 191, 205, 220, 221, 233, 236, 258, 268, 277, 336, 344, 347, 347, 367, 374, 424, 428, 435, 442, 465, 475, 534, 559, 598, 602, 605, 613, 656, 745, 797, 881], "ζ = 1/4*": [33, 41, 65, 84, 85, 93, 113, 117, 121, 124, 134, 139, 155, 161, 170, 177, 184, 200, 202, 210, 222, 229, 243, 253, 265, 276, 307, 320, 351, 356, 387, 389, 422, 423, 436, 440, 464, 471, 538, 555, 597, 604, 608, 613, 667, 727, 818, 874], "ζ = 1/2": [63, 63, 73, 73, 110, 110, 118, 118, 128, 128, 137, 137, 150, 150, 171, 171, 183, 183, 213, 213, 231, 231, 241, 241, 265, 265, 300, 300, 354, 354, 406, 406, 415, 415, 437, 437, 466, 466, 547, 547, 601, 601, 612, 612, 695, 695, 851, 851]}}, "density_of_states": {"bin_width_cm-1": 50, "percent_of_modes": [1, 10, 13, 12, 11, 7, 6, 6, 7, 5, 1, 7, 5, 2, 1, 1, 2, 2], "percent_imaginary": 1.1}, "mean_frequency_cm-1": null, "zero_point_energy_meV_per_atom": null, "vibrational_entropy_J_per_K_mol_atoms": null, "isochoric_heat_capacity_J_per_K_mol_atoms": null}, "ground_state": {"method": "r²SCAN", "program": "our DFT code", "energy_above_hull_meV_per_atom": 64, "magnetic_order": "none"}, "notes_on_the_results": {"notes": ["There are imaginary modes at 3 of the 6 wavevectors that were calculated. The lowest calculated mode is 182i cm⁻¹ at Γ. It has 52% of its kinetic energy on W and 39% on O, and moves the atoms mostly along c. O moves furthest. So the crystal would distort at 0 K, unless zero-point motion prevents it. Heat can make such a structure stable, which harmonic phonons can't show.", "The optical frequencies at Γ are without the shift of the longitudinal modes, which takes none above the highest.", "The sums over the modes don't count as values, since they need every mode to be real. With every imaginary mode, which is 1.1% of all, taken as a real one of the same size, the sums over the zone give a mean frequency of 322 cm⁻¹, a zero-point energy of 60.0 meV per atom, and at 298 K an entropy of 23.0 and a heat capacity of 19.8 J/(K·mol of atoms). The lowest gap in the spectrum runs from 501 to 526 cm⁻¹.", "The remaining notes are on the crystal's structure and ground state.", "The crystal lies 64 meV per atom above another structure of this formula, one from our own calculations in space group C2/m.", "Another structure of this formula, one from the Materials Project in space group Pnma, lies 51 meV per atom below the crystal."]}, "run_times": {"this_property": ["Our DFT code, r²SCAN single point (16 atoms, 120 k-points): 22 s on 4 vCPUs (AMD EPYC).", "Our DFT code, r²SCAN single point, 118 runs: from 9 s (16 atoms, 120 k-points) to 40 s (32 atoms, 60 k-points) on 16 vCPUs (AMD EPYC), summing to 49 min.", "Our DFT code, r²SCAN DFPT permittivity and Born charges with their ground state (16 atoms, 45 k-points, further k-points of its own for the field's response): 16 s on 16 vCPUs (AMD EPYC).", "phonopy, phonon spectrum and thermal properties from given force constants (16 atoms): 9 s on 4 vCPUs (AMD EPYC).", "phonopy, phonon density of states from given force constants (16 atoms): 5 s on 4 vCPUs (AMD EPYC).", "phonopy, phonon dispersion from given force constants (16 atoms): 2 s on 4 vCPUs (AMD EPYC).", "Together these used 13 vCPU-hours."]}}